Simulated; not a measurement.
{"formula": "Zr2AuIn", "space_group": "P4/mmm", "property": "relaxed structure and formation energy", "method": {"name": "r²SCAN", "program": "our DFT code", "known_error": "On alloys and other crystals with few anions or none in our tests, it missed measured formation enthalpies by 0.05 eV per atom and volumes by 1.5% on average. Its competing phases and elements may have used any of our builds. Put on one zero, their energies agreed within 0.13 meV per atom in nine of ten, but about one magnetic run in fifty ended in another state."}, "notes": ["A learned potential took the relaxation's first steps, and DFT finished it. No distortion of lower symmetry was looked for, except any that an order of spins or orbitals brings, so the crystal may be unstable against one.", "The values with spin–orbit coupling rest on a further run, with no atom moved. All the others leave it out. In our tests on six compounds, our DFT code and VASP differed by 0.01 eV per atom on average in the coupling's effect on the formation energy.", "The hull is built from a list of measured and predicted phases of these elements, in the same method. Most of those were relaxed by a learned potential and then loosely by DFT, which in a few left the potential's cell as it was.", "In our tests the cohesive energies of 22 transition metals missed by 0.4 eV per atom on average, and a compound carries its elements' errors in proportion.", "The states at the Fermi level are averaged over about 0.1 eV.", "The formation energy is relative to ω-Zr (lower in r²SCAN than its usual form), fcc Au and tetragonal In."], "caution": "Some of these results are doubtful; see the notes after them.", "values": {"formation_energy_eV_per_atom": -0.465, "energy_above_hull_meV_per_atom": 52, "cohesive_energy_eV_per_atom": 4.77, "band_gap_eV": 0.0, "states_at_fermi_level_per_eV_per_atom": 0.95, "unenhanced_sommerfeld_coefficient_mJ_per_K2_per_mol_of_atoms": 2.25, "density_g_per_cm3": 10.0, "volume_Å3_per_atom": 20.51, "magnetic_order": "none", "list_of_orders": [{"order": "parallel spins (0.2 μB on Zr)", "energy_meV_per_magnetic_atom": -9.0}, {"order": "no moments", "energy_meV_per_magnetic_atom": 0}, {"order": "parallel spins (0.3 μB on Zr)", "energy_meV_per_magnetic_atom": 2.1}], "formation_energy_with_spin_orbit_eV_per_atom": -0.489, "band_gap_with_spin_orbit_eV": 0.0, "states_at_fermi_level_with_spin_orbit_per_eV_per_atom": 0.89, "dimensions_of_bonding": 3, "is_polar": false, "nearest_neighbours_Å": {"Au–In": 3.07, "Zr–Zr": 3.07}, "neighbours": {"Zr": "4 Zr at 3.07 Å, 4 Au at 3.07 Å and 4 In at 3.07 Å [cuboctahedron]", "Au": "4 In at 3.07 Å and 8 Zr at 3.07 Å [cuboctahedron]", "In": "4 Au at 3.07 Å and 8 Zr at 3.07 Å [cuboctahedron]"}, "lowest_mixture_of_other_formulas": [{"formula": "Zr2Au2In", "space_group": "P4_2/mnm", "share_of_atoms": 0.5, "formation_energy_eV_per_atom": -0.615, "structure_is_from": "the Materials Project"}, {"formula": "Zr5In3", "space_group": "I4/mcm", "share_of_atoms": 0.4, "formation_energy_eV_per_atom": -0.375, "structure_is_by_analogy": true}, {"formula": "ZrAu", "space_group": "P4/nmm", "share_of_atoms": 0.1, "formation_energy_eV_per_atom": -0.599, "structure_is_by_analogy": true}], "energy_above_that_mixture_meV_per_atom": 52}, "structure": {"cell": {"a": 4.342, "c": 4.353}, "sites": [["Zr", "2e", 0, 0.5, 0.5], ["Au", "1a", 0, 0, 0], ["In", "1c", 0.5, 0.5, 0]], "relaxed_in": "r²SCAN", "before_relaxation": {"source": "a calculated one from the Alexandria database", "space_group": "P4/mmm", "cell": {"a": 4.365, "c": 4.372}, "sites": [["Zr", "2e", 0, 0.5, 0.5], ["Au", "1a", 0, 0, 0], ["In", "1c", 0.5, 0.5, 0]]}}, "notes_on_the_results": {"notes": ["In a separate calculation of its elastic constants at 0 K, a strain lowered the structure's energy, so it came out mechanically unstable. These values are for it undistorted.", "Another structure of this formula, one from Alexandria in space group P4/mmm too but with its atoms arranged differently, lies 28 meV per atom below the crystal. That structure has a formation energy of −0.493 eV per atom and 20.7 Å³ per atom, and is listed with 4 atoms in its primitive cell. On its own mesh of k-points, that structure's gap is zero in r²SCAN.", "No state is clearly lower than this one, of those found from nine collinear starts. The list's distances and energies, per Zr, are from rougher runs with fewer k-points, on the structure relaxed from parallel spins. With the two compared states relaxed and with the full k-points, the lowest of them lies 0.5 meV per Zr below this state, which is too little to count."]}, "run_times": {"relaxation_and_ground_state": ["The learned potential PET-MAD, first guess at the structure, which DFT may not use (4 atoms): 11 s on 4 vCPUs (Intel Xeon).", "Our DFT code, r²SCAN single point, 12 runs: from 5 s (4 atoms, 384 k-points, light settings) to 39 s (8 atoms, 192 k-points, spin-polarised, light settings) on 4 vCPUs (Intel Xeon), summing to 3.2 min.", "Our DFT code, r²SCAN single point (8 atoms, 1,296 k-points, spin-polarised): 36 s on 16 vCPUs (Intel Xeon).", "Our DFT code, r²SCAN relaxation, 4 runs (4 atoms, 432 k-points, spin-polarised): from 13 s (2 steps) to 24 s (5 steps) on 4 vCPUs (Intel Xeon), summing to 72 s.", "Our DFT code, r²SCAN relaxation, 2 runs: 16 s (4 atoms, 2,592 k-points, 5 steps) and 34 s (8 atoms, 1,296 k-points, spin-polarised, 4 steps) on 16 vCPUs (Intel Xeon).", "Our DFT code, r²SCAN single point (8 atoms, 512 k-points, spin-polarised): 66 s on 16 vCPUs (AMD EPYC).", "Our DFT code, r²SCAN relaxation (8 atoms, 512 k-points, spin-polarised, 6 steps): 6.8 min on 16 vCPUs (Intel Xeon).", "Our DFT code, r²SCAN single point with band energies (4 atoms, 588 k-points, bands at 249 k-points): 14 s on 4 vCPUs (Intel Xeon).", "Our DFT code, r²SCAN single point with density of states (4 atoms, 13×13×13 k-mesh): 27 s on 4 vCPUs (Intel Xeon).", "Our DFT code, r²SCAN+SOC single point with density of states (4 atoms, 13×13×13 k-mesh): 30 s on 16 vCPUs (Intel Xeon).", "Together these used 3.0 vCPU-hours."]}}